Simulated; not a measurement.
{"formula": "Rb2LiYSb2", "space_group": "Ibam", "property": "refractive index and optical absorption", "method": {"name": "r²SCAN+rVV10 by independent particles, moved to HSE06's gap, without excitons, local fields, phonons or spin–orbit coupling", "program": "dft", "known_error": "In our tests on 54 crystals with direct gaps over 1.2 eV, it missed the refractive index measured below the gap by 3% on average, while Abbe numbers were about a quarter too high, and absorption near the edge was often only half the measured."}, "notes": ["If p, d or f levels of Sb form a band edge, spin–orbit coupling mixes them, which can brighten a weak or forbidden transition, though not one that parity forbids, and can shrink the spread between polarisations.", "The onsets share the error of HSE06's gap. In our tests on 150 semiconductors to which it gave 1 to 4 eV, HSE06 missed the measured gap by 0.3 eV on average, and was up to about 1 eV too narrow in ionic ones.", "Coordinates of k are in the reciprocal axes of the conventional cell.", "The remaining notes are on the crystal's structure and ground state.", "The gap in r²SCAN+rVV10 is typically 20 to 30% too narrow, by our tests."], "caution": "Some of these results are doubtful; see the notes after them.", "values": {"refractive_index_at_long_wavelengths": 2.54, "electronic_permittivity": 6.46, "refractive_index_at_589_nm": 3.26, "refractive_index_at_589_nm_by_polarisation": {"along a": 3.11, "along b": 2.87, "along c": 3.75}, "birefringence_at_long_wavelengths": 0.2, "birefringence_at_589_nm": 0.878, "abbe_number": null, "onset_of_direct_absorption_at_1_per_μm_eV": 2.12, "onset_above_band_gap_eV": 0.59, "onset_of_direct_absorption_at_10_per_μm_eV": 2.33, "direct_absorption_at_589_nm_per_μm": 0.74, "efficiency_of_an_ideal_solar_cell_0.5_μm_thick_by_direct_absorption_percent": 19.2}, "structure": {"cell": {"a": 7.247, "b": 16.456, "c": 7.374}, "sites": [["Rb", "8j", 0.2187, 0.1779, 0], ["Li", "4a", 0, 0, 0.25], ["Y", "4b", 0.5, 0, 0.25], ["Sb", "8j", 0.2474, 0.4053, 0]], "relaxed_in": "r²SCAN+rVV10", "starting_structure": "a guess, made by putting other elements into another crystal's structure, and relaxing or resizing it with learned potentials"}, "ground_state": {"method": "r²SCAN+rVV10", "program": "dft", "energy_above_hull_meV_per_atom": 20, "magnetic_order": "none"}, "notes_on_the_results": {"notes": ["Every transition is moved up by 0.27 eV, which makes the least direct gap 1.55 eV, as in HSE06. The band gap in HSE06 is 1.53 eV, and without phonons nothing is absorbed between the two.", "The transition across r²SCAN+rVV10's least direct gap, at a point near k = (0.5, 0, 0), is weak: its Kane energy 2|p|²/m is 0.13 eV, as a mean over polarisations (0.00 along a, 0.38 along b and 0.00 along c). The first transition at that point whose mean Kane energy is 1 eV or more lies 0.61 eV higher.", "Direct absorption that is under 1 per μm, but can still matter in a thick piece, begins at the least direct gap of 1.55 eV.", "Some polarisation reaches 1 per μm at 1.58 eV, and each has done so by 2.15 eV. But they don't all reach it at once until 2.30 eV. By axis, it is first reached at 2.14 eV along a, 1.58 eV along b and 2.11 eV along c.", "Up to 9 eV, the mean ε₂, smoothed by 0.1 eV, has peaks of 11 at 4.3 eV and 6.8 at 5.7 eV.", "Light of 589 nm lies above the direct gap, so the index there is the real part of a complex one, which we haven't tested and which can change fast with the wavelength. The mean index rises by 0.2378 from 656 to 486 nm, for an Abbe number of 9.6, which doesn't count, since the crystal absorbs at or near those wavelengths.", "Sunlight (AM1.5G) offers 28.1 mA/cm² above the band gap of 1.53 eV, of which a film 500 nm thick on a mirror, with no reflection at its front, absorbs 17.2. With only the radiative loss of a perfect absorber with that gap, a film's efficiency would be 19.2%.", "The remaining notes are on the crystal's structure and ground state.", "The crystal lies 20 meV per atom above another structure of this formula, one from our own calculations in space group P-4m2."]}, "run_times": {"this_property": ["HSE06 single point with band energies (12 atoms, 32 k-points, bands at 4 k-points): 37 s on 16 vCPUs (Intel Xeon).", "r²SCAN+rVV10 single point with independent-particle optics (12 atoms, 36 k-points, 18-point k-mesh for the optics, 147 bands, k·p interpolation between the k-points): 67 s on 4 vCPUs (Intel Xeon).", "r²SCAN+rVV10 single point with independent-particle optics (12 atoms, 36 k-points, 1 k-point for the optics, 31 empty bands): 44 s on 4 vCPUs (Intel Xeon).", "Together these used 17 vCPU-minutes."]}}